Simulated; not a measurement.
{"material": "amorphous Ge₂₉Sb₁₂Se₃₇S₂₂", "nominal_atomic_percent": {"Ge": 29.0, "S": 22.0, "Sb": 12.0, "Se": 37.0}, "how_its_cells_were_made": "A learned potential (a NEP) cooled 6 melts of about 100 atoms (starting temperature 1200 K) at 0.7 K/ps, under 0.3 GPa, and another, PET-MAD, annealed them. VASP, in r²SCAN+rVV10 without spin, then relaxed each glass's atoms and volume at 0 K. The melts were cooled under a load, which was chosen to bring six trial glasses near their measured densities. So fast a quench leaves more disorder than a real glass has, and the composition may really crystallise or unmix.", "cells": 6, "density": {"method": "The volume that VASP's r²SCAN+rVV10 gave after the learned potential's quench.", "known_error": "It was about 4% under the measured density in 32 chalcogenide glasses and films.", "g_per_cm3": 4.26}, "thermal_conductivity": {"method": "Calculated by the harmonic theory of Allen and Feldman, in r²SCAN+rVV10 without spin, by our plane-wave PAW DFT code. That relaxed each cell's atoms again at its volume, to 0.003 eV/Å, and found its force constants by perturbation theory, at 300 eV and Γ. They were interpolated to 4×4×4 wavevectors, with the long-ranged forces of the Born charges. A mode's diffusivity sums its couplings to the others by the heat flux, and we gave that sum's delta function a Gaussian's standard deviation of 0.44 to 0.46 meV, which is four spacings of the lower half of the modes. The modes have Bose–Einstein statistics, and the structure is frozen at every temperature. Anharmonicity, the long free paths of sound waves, any electrons' heat and a film's interfaces are left out.", "known_error": "It usually reads low, and it failed its check on changes. For about 35 chalcogenide glasses and films at room temperature, it gave a median of about 0.75 of the measured value, and 0.6 to 1.15 for eight in ten. Most bulk selenides read about 0.7, as did Ge₂Sb₂Te₅, the best-measured film, while one laboratory's films and two Te-rich glasses mostly read high. It followed the changes among bulk Ge–Ga–Se glasses, but among like tellurides it did worse than assuming none. Other temperatures are unchecked, and many such glasses soften or crystallise below 600 K.", "numerical_tests": "In tests on about ten chalcogenide cells, another k-point moved the value at 300 K by up to 4%, and the recommended 500 eV by about 1% at most. Leaving out the Born charges' forces lowered it by 2 to 6%. VASP's force constants, with our own sum, gave 7% more in one cell. Twice the atoms moved GeSe₂'s by −1 ± 3%.", "at_300_k_w_per_m_k": 0.17, "its_standard_error_over_the_cells": 0.003, "by_cell_at_300_k_w_per_m_k": {"1": 0.165, "2": 0.168, "3": 0.179, "4": 0.171, "5": 0.175, "6": 0.162}, "thermal_diffusivity_at_300_k_mm2_per_s": 0.123, "by_temperature_w_per_m_k": {"100 K": 0.149, "150 K": 0.161, "200 K": 0.166, "250 K": 0.168, "300 K": 0.17, "400 K": 0.171, "500 K": 0.172, "600 K": 0.173}}, "minimum_thermal_conductivity": {"method": "Cahill and Pohl's formula, for comparison, with the speeds of sound from Voigt's averages of VASP's r²SCAN+rVV10 elastic constants. For those a learned potential proposed how the ions follow a strain.", "known_error": "It reads high. For about 35 chalcogenides, the value at 300 K was a median 1.3 times the measured one, and 1.1 to 2.1 for eight in ten. Such cells' Young's moduli average about 14% under the measured ones, so the speeds are probably a little low.", "longitudinal_and_transverse_speeds_km_per_s": [2.6, 1.43], "at_300_k_w_per_m_k": 0.32, "at_high_temperature_w_per_m_k": 0.33}, "thermodynamics": {"method": "Our harmonic sums over the same r²SCAN+rVV10 modes of our DFT code, at constant volume.", "known_error": "They weren't checked against measurements. They leave out anharmonicity, expansion, the glass transition and the configurational entropy.", "heat_capacity_j_per_g_k": {"100 K": 0.226, "150 K": 0.275, "200 K": 0.301, "250 K": 0.315, "300 K": 0.324, "400 K": 0.333, "500 K": 0.338, "600 K": 0.341}, "vibrational_entropy_at_300_k_j_per_k_and_mole_of_atoms": 38.3, "zero_point_energy_mev_per_atom": 30.3}, "vibrations": {"method": "Our sums over the same harmonic r²SCAN+rVV10 modes and Allen–Feldman diffusivities of our DFT code, with the cells pooled. A participation ratio is 1 where all atoms share a mode's energy equally.", "known_error": "They weren't checked against measurements. In four cells of various glasses, VASP's wavenumbers agreed within about 5 cm⁻¹ (root mean square). So small a cell describes the lowest band poorly, and overstates a localised mode's participation ratio.", "columns": ["per cent of the modes", "their mean diffusivity in mm²/s", "per cent of the conductivity at 300 K", "their mean participation ratio at Γ", "per cent of the infrared intensity at Γ, by the Born charges of every cell"], "by_wavenumber_per_cm": {"0 to 50": [12.9, 0.343, 38.4, 0.4, 2.2], "50 to 100": [24.1, 0.176, 36.6, 0.42, 7.8], "100 to 150": [16.5, 0.092, 12.8, 0.32, 10.7], "150 to 200": [12.1, 0.051, 5.1, 0.18, 15.1], "200 to 250": [11.9, 0.031, 2.9, 0.13, 15.1], "250 to 300": [10.1, 0.036, 2.7, 0.12, 20.8], "300 to 350": [5.2, 0.018, 0.7, 0.06, 10.9], "350 to 400": [5.6, 0.021, 0.8, 0.06, 13.7], "400 to 450": [1.6, 0.006, 0.1, 0.03, 3.7]}}, "dielectric_response": {"method": "Perturbation theory in r²SCAN+rVV10 by our DFT code, on one shifted k-point, with the ions' part from the harmonic modes at Γ. One soft mode can dominate that part in a cell, so these are medians over every cell.", "known_error": "These weren't checked against measurements, and defect levels in a quenched cell's gap can inflate them. In 99 chalcogenide cells the electronic constant was a median 6% above that of a method in VASP, and the static one 9%. In cell 1, the program warned that the k-points may be too few for this response.", "electronic_dielectric_constant": 8.22, "static_dielectric_constant": 16.5, "mean_born_charges_e": {"Ge": 2.4, "S": -1.87, "Sb": 2.77, "Se": -1.62}}, "run_times": ["r²SCAN+rVV10 relaxation, perturbation theory with a field and Allen–Feldman sums in our DFT code, 6 runs (100 atoms): 746 to 928 s each on 16 vCPUs (AMD EPYC)."]}